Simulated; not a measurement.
{"formula": "ZnNiMnO4", "space_group": "P4_122", "property": "band gap", "method": {"name": "HSE06, without phonons or spin–orbit coupling", "program": "dft", "known_error": "In our tests on 44 magnetic insulators of 3d metals, HSE06 missed the measured gap, mostly an edge of absorption, by 0.7 eV on average, and was usually too wide."}, "notes": ["The least direct gap is taken within one spin.", "The remaining notes are on the crystal's structure and ground state.", "r²SCAN+U can choose the wrong magnetic order, or give one to a crystal that really has none."], "structure": {"cell": {"a": 5.874, "c": 8.223}, "sites": [["Zn", "4c", 0.2476, 0.2476, 0.375], ["Ni", "4a", 0, 0.252, 0], ["Mn", "4b", 0.5, 0.25, 0], ["O", "8d", 0.0319, 0.2674, 0.7514], ["O", "8d", 0.2658, 0.4833, 0.9819]], "relaxed_in": "r²SCAN+U (U = 2.4 eV on Ni and 1.7 eV on Mn)", "starting_structure": "a guess, made by putting other elements into another crystal's structure, and relaxing or resizing it with learned potentials"}, "values": {"band_gap_eV": 2.48, "gap_type": "between opposite spins", "valence_top_at": "Γ", "conduction_bottom_at": "M", "least_direct_gap_eV": 2.9, "least_direct_gap_at": "M", "sizes_of_the_largest_moments_within_atomic_spheres_μB": {"Mn": 2.64, "Ni": 1.69}}, "ground_state": {"method": "r²SCAN+U", "program": "dft", "energy_above_hull_meV_per_atom": 0, "band_gap_eV": 1.42, "magnetic_order": "ferrimagnetic"}, "notes_on_the_results": {"notes": ["The valence top is in the minority spin, and the conduction bottom in the other."]}, "run_times": {"this_property": ["HSE06 single point with band energies (28 atoms, 32 k-points, bands at 3 k-points, spin-polarised): 83 s on 16 vCPUs (AMD EPYC)."]}}